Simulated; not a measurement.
{"formula": "SiC", "space_group": "F-43m", "property": "a dopant's or impurity's charge states, levels and formation energy", "of": {"defect": "K on C's site"}, "series": ["Guests on C's site in SiC (F-43m)", "K on C's site in different crystals"], "results": {"r²SCAN": {"method": {"name": "r²SCAN supercell at one k-point, searched from several starting structures in PBEsol, corrected for its size, and set against HSE06's band edges, with the energies of the states that are stable or nearly so from a larger supercell of 144 atoms", "program": "VASP 6.6.1 for the supercells and the alignment of the band edges, and our DFT code for the host's permittivities, gap in HSE06 and competing phases, with our own scripts for the search, the relaxations and the size correction", "known_error": "As it's run here, against 16 measured levels of s and p elements on a site (12 in Si or Ge), this method was 0.09 eV off on average, or 7% of the gap (34% at worst), where guessing mid-gap is 31% off. That passed our mark. It gave no value for 2 more. The tests of the method as it's run here weren't blind: the calculation, and our rules for which values count, were refined after results on those cases had been seen, though nothing was fitted to them. Formation energies were checked only for 8 interstitial 3d metals in Si, and were 0.43 eV (16%) from measured ones on average, and mostly too low.", "formation_energies": "They are VASP's, all lowered by 0.08 eV, which is our DFT code's difference from it on single points at a charge of +3, each with its own elements. That is because VASP's PAW files here are lighter."}, "values": {"host_band_gap_in_HSE06_eV": 2.23, "stable_charges": [4, 3, 2, 1, 0], "transition_levels": [{"charges": "+4/+3", "above_valence_band_eV": 0.59, "below_conduction_band_eV": 1.64}, {"charges": "+3/+2", "above_valence_band_eV": 1.3, "below_conduction_band_eV": 0.93}, {"charges": "+2/+1", "above_valence_band_eV": 1.63, "below_conduction_band_eV": 0.6}, {"charges": "+1/0", "above_valence_band_eV": 2.15, "below_conduction_band_eV": 0.07, "kind": "probably a shallow donor"}], "formation_energy_with_fermi_level_at_valence_band_top_eV": {"+4": 5.59, "+3": 6.18, "+2": 7.48, "+1": 9.11, "0": 11.26}, "formation_energy_with_fermi_level_in_mid_gap_eV": 9.52, "growth_for_these_energies": {"favours_the_defect": "most", "chemical_potentials_from_elements_at_0_K_eV": {"K": -0.28, "C": -0.59}, "in_equilibrium_with": ["solid KSi from the Materials Project"]}, "unpaired_electrons": {"+4": 1, "+3": 0, "+2": 1, "+1": null, "0": 1}}, "bader_charges": {"method": "Bader's partition of r²SCAN's density in our DFT code, on VASP's structures and spins, in units of e. They are usually much smaller than formal charges.", "by_the_cell's_charge": {"+4": {"guest": 0.71, "atom_that_it_replaces": -2.89, "nearest_neighbours": [{"element": "Si", "count": 4, "mean_charge": 2.71, "in_the_perfect_crystal": 2.89}, {"element": "C", "count": 10, "mean_charge": -2.89, "in_the_perfect_crystal": -2.89}]}, "+3": {"guest": 0.71, "atom_that_it_replaces": -2.89, "nearest_neighbours": [{"element": "Si", "count": 4, "mean_charge": 2.63, "in_the_perfect_crystal": 2.89}, {"element": "C", "count": 12, "mean_charge": -2.91, "in_the_perfect_crystal": -2.89}]}, "+2": {"guest": 0.71, "atom_that_it_replaces": -2.89, "nearest_neighbours": [{"element": "Si", "count": 4, "mean_charge": 2.5, "in_the_perfect_crystal": 2.89}, {"element": "C", "count": 12, "mean_charge": -2.93, "in_the_perfect_crystal": -2.89}]}, "+1": {"guest": 0.71, "atom_that_it_replaces": -2.89, "nearest_neighbours": [{"element": "Si", "count": 4, "mean_charge": 2.38, "in_the_perfect_crystal": 2.89}, {"element": "C", "count": 12, "mean_charge": -2.95, "in_the_perfect_crystal": -2.89}]}, "0": {"guest": 0.71, "atom_that_it_replaces": -2.89, "nearest_neighbours": [{"element": "Si", "count": 4, "mean_charge": 2.25, "in_the_perfect_crystal": 2.89}, {"element": "C", "count": 12, "mean_charge": -2.96, "in_the_perfect_crystal": -2.89}]}}}, "second_code": {"method": "Our DFT code repeated the stable states in r²SCAN as single points on VASP's structures and spins, with its own PAW files and its own energies of the elements. It then searched each for a lower electronic state, with the spin free and the atoms held. The structures, the band edges, any change in a larger supercell and any hydrogen-like estimate are taken from the first calculation, so those aren't checked.", "levels_above_valence_band": {"(+4/+3)": {"VASP_eV": 0.59, "dft_eV": 0.63, "difference_as_percent_of_the_gap": 1.7}, "(+3/+2)": {"VASP_eV": 1.3, "dft_eV": 1.32, "difference_as_percent_of_the_gap": 1.2}, "(+2/+1)": {"VASP_eV": 1.63, "dft_eV": 1.64, "difference_as_percent_of_the_gap": 0.8}, "(+1/0)": {"VASP_eV": 2.15, "dft_eV": 2.15, "difference_as_percent_of_the_gap": 0.0}}, "formation_energy_from_the_elements_in_mid_gap": {"VASP_eV": 9.91, "dft_eV": 9.83, "difference_as_percent": -0.8}, "search_by_charge": {"+4": "It found no state more than 0.05 eV lower.", "+3": "It found no state more than 0.05 eV lower.", "+2": "It found no state more than 0.05 eV lower.", "+1": "It found no state more than 0.05 eV lower.", "0": "It found no state more than 0.05 eV lower."}}, "g0w0": {"method": "Our DFT code ran G₀W₀ from r²SCAN, without spin–orbit coupling, on the host's own cell, with a k-mesh of 6×6×6, and on the defect's closed shells, with the supercell's 72 sites and one k-point. A closed shell's quasiparticle gives the level with the atoms held, and our own code corrects that for the cell's size, taking its charge as a point. VASP's energy of the relaxation that follows is added where an electron leaves, and subtracted where one arrives. A level that takes several electrons at once is the mean of its steps. These levels weren't converged in the cell's size or checked against measurements, and a d or f level can depend strongly on the functional from which G₀W₀ starts.", "host's_gap_eV": 2.59, "levels": {"(+4/+3)": {"r²SCAN's_level_as_percent_of_HSE06's_gap": 26, "G₀W₀'s_level_above_its_valence_band_eV": 0.47, "as_percent_of_its_gap": 18, "steps": [{"from_charge": 3, "to_charge": 4, "G₀W₀'s_level_with_the_atoms_held_eV": -0.04, "r²SCAN's_relaxation_energy_eV": 0.13, "change_in_a_larger_supercell_eV": 0.38}]}, "(+3/+2)": {"r²SCAN's_level_as_percent_of_HSE06's_gap": 58, "G₀W₀'s_level_above_its_valence_band_eV": 1.31, "as_percent_of_its_gap": 51, "steps": [{"from_charge": 3, "to_charge": 2, "G₀W₀'s_level_with_the_atoms_held_eV": 1.64, "r²SCAN's_relaxation_energy_eV": 0.2, "change_in_a_larger_supercell_eV": -0.13}]}}}}, "HSE06": {"method": {"name": "HSE06 supercell at one k-point, with the atoms relaxed from where r²SCAN left them after a search in PBEsol, and corrected for its size, with r²SCAN's changes of energy in a larger supercell of 144 atoms", "program": "Our DFT code, after the semilocal runs in VASP 6.6.1, with our own scripts for the search, the relaxations and the size correction", "known_error": "As it's run here, against 18 measured levels of s and p elements on a site (13 in Si or Ge), this method was 0.08 eV off on average, or 9% of the gap (36% at worst), and mostly too high, where guessing mid-gap is 32% off. That passed our mark. The tests of the method as it's run here weren't blind: the calculation, and our rules for which values count, were refined after results on those cases had been seen, though nothing was fitted to them."}, "values": {"host_band_gap_eV": 2.23, "stable_charges": [4, 3, 2, 1, 0], "transition_levels": [{"charges": "+4/+3", "above_valence_band_eV": 0.59, "below_conduction_band_eV": 1.64}, {"charges": "+3/+2", "above_valence_band_eV": 1.33, "below_conduction_band_eV": 0.9}, {"charges": "+2/+1", "above_valence_band_eV": 1.62, "below_conduction_band_eV": 0.6}, {"charges": "+1/0", "above_valence_band_eV": 2.08, "below_conduction_band_eV": 0.14, "doubt": "One of its states may have a widely spread carrier, so it is less sure"}], "capture_of_a_carrier": {"charge_before": 2, "captures": "hole", "zero_phonon_line_eV": 1.33, "relaxation_energy_eV": 0.21, "mean_phonon_energy_meV": 79, "huang_rhys_factor": 2.6, "classical_barrier_to_nonradiative_capture_eV": 1.53, "emission_peak_if_radiative_eV": 1.12, "emission_width_at_300_K_eV": 0.32}}}, "DD-RSH-CAM": {"method": {"name": "DD-RSH-CAM supercell at one k-point, with the atoms relaxed from where r²SCAN left them after a search in PBEsol, and corrected for its size, with r²SCAN's changes of energy in a larger supercell of 144 atoms", "program": "Our DFT code, after the semilocal runs in VASP 6.6.1, with our own scripts for the search, the relaxations and the size correction", "known_error": "As it's run here, against 16 measured levels of s and p elements on a site (13 in Si or Ge), this method was 0.10 eV off on average, or 10% of the gap (42% at worst), and mostly too high, where guessing mid-gap is 31% off. That passed our mark. It gave no value for 2 more. The tests of the method as it's run here weren't blind: the calculation, and our rules for which values count, were refined after results on those cases had been seen, though nothing was fitted to them."}, "values": {"stable_charges": null, "transition_levels": null}}}, "formation_energy_from_the_elements_in_mid_gap": {"about": "The guest comes from its element at 0 K, and any atom that it replaces returns to its own, so no compound limits their chemical potentials. The Fermi level is in the middle of HSE06's gap, and each method has its own lowest charge there. The elements have r²SCAN's structures and magnetic orders in each method, but for weak moments and moves worth under 0.05 eV, and any change that r²SCAN found in a larger supercell is added in each. Unless it's noted otherwise, the r²SCAN and rev-vdW-DF2 values are VASP's, shifted by our DFT code's difference from it on single points in r²SCAN. The HSE06 value comes from the same code and supercells as its levels, with no dispersion forces. The rev-vdW-DF2 value comes from single points in VASP on r²SCAN's structures and spins, at each charge within 0.5 eV of the lowest in r²SCAN. HSE06's and rev-vdW-DF2's formation energies haven't been checked against measurements.", "r²SCAN": {"program": "VASP, shifted towards our DFT code", "charge": 3, "energy_eV": 9.83}, "HSE06": {"program": "our DFT code", "charge": 3, "energy_eV": 10.21, "by_charge_with_fermi_level_at_valence_band_top_eV": {"+4": 6.29, "+3": 6.87, "+2": 8.2, "+1": 9.83, "0": 11.91}}, "rev-vdW-DF2": {"program": "VASP, shifted towards our DFT code", "charge": 3, "energy_eV": 9.53}, "agreement": {"on_the_sign": "they agree", "spread_eV": 0.68, "spread_as_percent_of_the_mean_size": 7}}, "explaining_quantities": {"about": "These are for the first supercell, and the charges that came out stable, except those whose energy is only an estimate. Each functional relaxes from the last one's structure, and stops once it's predicted to gain under 8 meV more (16 in r²SCAN, after its first step), so distances may be a few hundredths of an Å off its own minimum, or still the last one's. One k-point can split bonds that should be equal, by as much as 6% for a soft centre in a narrow gap, and so a splitting of that size doesn't show a real distortion. A guest's move off its site may be false too. Orbitals are Kohn–Sham ones at the supercell's one k-point, which misses the band edges, and count from that functional's own valence-band top with no correction for the cell's charge, so they aren't transition levels. The nearest atoms needn't all be bonded.", "host_band_edges_on_r²SCAN's_structure_with_the_mean_potentials_aligned": {"r²SCAN": {"valence_band_top_eV": 0.0, "conduction_band_bottom_eV": 1.72}, "HSE06": {"valence_band_top_eV": -0.49, "conduction_band_bottom_eV": 1.74}}, "host_static_permittivity_in_r²SCAN_principal_values": [9.9, 9.9, 9.9], "r²SCAN": {"moments_and_shares": "within VASP's atomic spheres", "nearest_atoms_of_the_replaced_atom_Å": {"Si": [1.89, 1.89, 1.89, 1.89]}, "by_charge": {"+4": {"nearest_atoms_Å": {"Si": [2.58, 2.59, 2.59, 2.59], "C": [3.06, 3.07, 3.08, 3.09, 3.09, 3.1, 3.11, 3.11]}, "guest_off_its_site_Å": 0.05, "largest_move_of_a_host_atom_Å": 0.74, "the_cell's_moment_μB": 1, "moment_on_the_guest_μB": 0.03, "highest_filled_orbital": {"eV": 0.57, "percent_on_the_guest": 7}, "lowest_empty_orbital": {"eV": 1.03, "percent_on_the_guest": 9}}, "+3": {"nearest_atoms_Å": {"Si": [2.61, 2.63, 2.63, 2.63], "C": [3.06, 3.06, 3.07, 3.09, 3.1, 3.1, 3.11, 3.11]}, "guest_off_its_site_Å": 0.06, "largest_move_of_a_host_atom_Å": 0.78, "the_cell's_moment_μB": 0, "highest_filled_orbital": {"eV": 0.73, "percent_on_the_guest": 7}, "lowest_empty_orbital": {"eV": 1.93, "percent_on_the_guest": 7}}, "+2": {"nearest_atoms_Å": {"Si": [2.62, 2.65, 2.65, 2.65], "C": [3.05, 3.07, 3.07, 3.09, 3.1, 3.1, 3.11, 3.13]}, "guest_off_its_site_Å": 0.06, "largest_move_of_a_host_atom_Å": 0.78, "the_cell's_moment_μB": 1, "moment_on_the_guest_μB": 0.02, "highest_filled_orbital": {"eV": 1.55, "percent_on_the_guest": 6}, "lowest_empty_orbital": {"eV": 1.93, "percent_on_the_guest": 6}}, "+1": {"is_settled": false, "nearest_atoms_Å": {"Si": [2.66, 2.67, 2.68, 2.69], "C": [3.08, 3.1, 3.1, 3.1, 3.1, 3.11, 3.11, 3.12]}, "guest_off_its_site_Å": 0.03, "largest_move_of_a_host_atom_Å": 0.8, "the_cell's_moment_μB": 2, "moment_on_the_guest_μB": 0.04, "highest_filled_orbital": {"eV": 1.56, "percent_on_the_guest": 4}, "lowest_empty_orbital": {"eV": 2.26, "percent_on_the_guest": 4}}, "0": {"nearest_atoms_Å": {"Si": [2.68, 2.69, 2.69, 2.72], "C": [3.09, 3.09, 3.09, 3.09, 3.1, 3.11, 3.12, 3.12]}, "guest_off_its_site_Å": 0.04, "largest_move_of_a_host_atom_Å": 0.84, "the_cell's_moment_μB": 1, "moment_on_the_guest_μB": 0.02, "highest_filled_orbital": {"eV": 1.84, "percent_on_the_guest": 3}, "lowest_empty_orbital": {"eV": 2.5, "percent_on_the_guest": 8}}}}, "HSE06": {"moments_and_shares": "Hirshfeld's and Voronoi's, in our DFT code", "nearest_atoms_of_the_replaced_atom_Å": {"Si": [1.89, 1.89, 1.89, 1.89]}, "by_charge": {"+4": {"nearest_atoms_Å": {"Si": [2.57, 2.59, 2.59, 2.59], "C": [3.07, 3.07, 3.08, 3.09, 3.09, 3.1, 3.11, 3.11]}, "guest_off_its_site_Å": 0.05, "largest_move_of_a_host_atom_Å": 0.73, "the_cell's_moment_μB": 1, "moment_on_the_guest_μB": 0.02, "highest_filled_orbital": {"eV": 1.01, "percent_on_the_guest": 2}, "lowest_empty_orbital": {"eV": 1.61, "percent_on_the_guest": 2}}, "+3": {"nearest_atoms_Å": {"Si": [2.59, 2.61, 2.62, 2.62], "C": [3.06, 3.06, 3.07, 3.1, 3.1, 3.1, 3.11, 3.11]}, "guest_off_its_site_Å": 0.07, "largest_move_of_a_host_atom_Å": 0.77, "the_cell's_moment_μB": 0, "highest_filled_orbital": {"eV": 1.13, "percent_on_the_guest": 2}, "lowest_empty_orbital": {"eV": 2.6, "percent_on_the_guest": 3}}, "+2": {"nearest_atoms_Å": {"Si": [2.61, 2.64, 2.64, 2.64], "C": [3.05, 3.05, 3.06, 3.1, 3.1, 3.11, 3.11, 3.13]}, "guest_off_its_site_Å": 0.07, "largest_move_of_a_host_atom_Å": 0.77, "the_cell's_moment_μB": 1, "moment_on_the_guest_μB": 0.02, "highest_filled_orbital": {"eV": 1.91, "percent_on_the_guest": 2}, "lowest_empty_orbital": {"eV": 2.62, "percent_on_the_guest": 3}}, "+1": {"nearest_atoms_Å": {"Si": [2.64, 2.66, 2.66, 2.68], "C": [3.09, 3.1, 3.1, 3.11, 3.11, 3.11, 3.11, 3.12]}, "guest_off_its_site_Å": 0.02, "largest_move_of_a_host_atom_Å": 0.77, "the_cell's_moment_μB": 2, "moment_on_the_guest_μB": 0.04, "highest_filled_orbital": {"eV": 1.88, "percent_on_the_guest": 2}, "lowest_empty_orbital": {"eV": 2.84, "percent_on_the_guest": 2}}, "0": {"nearest_atoms_Å": {"Si": [2.67, 2.68, 2.68, 2.7], "C": [3.09, 3.09, 3.1, 3.1, 3.11, 3.12, 3.12, 3.12]}, "guest_off_its_site_Å": 0.04, "largest_move_of_a_host_atom_Å": 0.83, "the_cell's_moment_μB": 1, "moment_on_the_guest_μB": 0.02, "highest_filled_orbital": {"eV": 2.13, "percent_on_the_guest": 1}, "lowest_empty_orbital": {"eV": 3.02, "percent_on_the_guest": 3}}}}, "DD-RSH-CAM": {"moments_and_shares": "Hirshfeld's and Voronoi's, in our DFT code", "nearest_atoms_of_the_replaced_atom_Å": {"Si": [1.89, 1.89, 1.89, 1.89]}, "by_charge": {"+4": {"is_settled": false, "nearest_atoms_Å": {"Si": [2.57, 2.59, 2.59, 2.59], "C": [3.07, 3.07, 3.08, 3.09, 3.09, 3.1, 3.11, 3.11]}, "guest_off_its_site_Å": 0.05, "largest_move_of_a_host_atom_Å": 0.73, "the_cell's_moment_μB": 1, "moment_on_the_guest_μB": 0.02, "highest_filled_orbital": {"eV": 0.95, "percent_on_the_guest": 2}, "lowest_empty_orbital": {"eV": 1.85, "percent_on_the_guest": 2}}, "+3": {"is_settled": false, "nearest_atoms_Å": {"Si": [2.59, 2.61, 2.62, 2.62], "C": [3.06, 3.06, 3.07, 3.1, 3.1, 3.1, 3.11, 3.11]}, "guest_off_its_site_Å": 0.07, "largest_move_of_a_host_atom_Å": 0.77, "the_cell's_moment_μB": 0, "highest_filled_orbital": {"eV": 1.07, "percent_on_the_guest": 2}, "lowest_empty_orbital": {"eV": 2.88, "percent_on_the_guest": 3}}, "+2": {"is_settled": false, "nearest_atoms_Å": {"Si": [2.61, 2.64, 2.64, 2.64], "C": [3.05, 3.05, 3.06, 3.1, 3.1, 3.11, 3.11, 3.13]}, "guest_off_its_site_Å": 0.07, "largest_move_of_a_host_atom_Å": 0.77, "the_cell's_moment_μB": 1, "moment_on_the_guest_μB": 0.02, "highest_filled_orbital": {"eV": 1.91, "percent_on_the_guest": 2}, "lowest_empty_orbital": {"eV": 2.9, "percent_on_the_guest": 2}}, "+1": {"is_settled": false, "nearest_atoms_Å": {"Si": [2.64, 2.66, 2.66, 2.68], "C": [3.09, 3.1, 3.1, 3.11, 3.11, 3.11, 3.11, 3.12]}, "guest_off_its_site_Å": 0.02, "largest_move_of_a_host_atom_Å": 0.77, "the_cell's_moment_μB": 2, "moment_on_the_guest_μB": 0.04, "highest_filled_orbital": {"eV": 1.88, "percent_on_the_guest": 2}, "lowest_empty_orbital": {"eV": 3.12, "percent_on_the_guest": 2}}, "0": {"is_settled": false, "nearest_atoms_Å": {"Si": [2.67, 2.68, 2.68, 2.7], "C": [3.09, 3.09, 3.1, 3.1, 3.11, 3.12, 3.12, 3.12]}, "guest_off_its_site_Å": 0.03, "largest_move_of_a_host_atom_Å": 0.83, "the_cell's_moment_μB": 1, "moment_on_the_guest_μB": 0.02, "highest_filled_orbital": {"eV": 2.13, "percent_on_the_guest": 1}, "lowest_empty_orbital": {"eV": 3.28, "percent_on_the_guest": 3}}}}}, "structure": {"host": {"relaxed_in": "r²SCAN", "relaxed_by": "our DFT code", "cell": {"a": 4.357}, "sites": [["Si", "4a", 0, 0, 0], ["C", "4c", 0.25, 0.25, 0.25]], "starting_structure": "a measured one from the Crystallography Open Database"}, "defect_in_r²SCAN": {"supercell_vectors_Å": [[0.0, -4.357, 8.713], [8.713, 0.0, 4.357], [-4.357, 8.713, 0.0]], "the_16_nearest_atoms_from_the_guest_by_charge_Å": {"+4": [["Si", 1.48, -1.5, 1.49], ["Si", 1.45, 1.51, -1.52], ["Si", -1.52, -1.46, -1.51], ["Si", -1.52, 1.52, 1.45], ["C", 2.17, 0.03, 2.17], ["C", 2.16, -2.18, -0.05], ["C", -0.05, -2.18, 2.17], ["C", -0.02, 2.21, 2.17], ["C", 2.17, 2.21, -0.03], ["C", 2.16, 0.01, -2.22], ["C", -2.22, 0.02, 2.17], ["C", -2.22, -2.17, -0.01], ["C", -0.03, -2.18, -2.22], ["C", -0.05, 2.22, -2.23], ["C", -2.23, 2.22, -0.05], ["C", -2.23, 0.03, -2.23]], "+3": [["Si", 1.49, -1.51, 1.51], ["Si", 1.45, 1.54, -1.55], ["Si", -1.56, -1.46, -1.53], ["Si", -1.55, 1.55, 1.46], ["C", 2.16, 0.05, 2.16], ["C", 2.15, -2.17, -0.06], ["C", -0.07, -2.17, 2.17], ["C", 2.15, 0.01, -2.23], ["C", 2.16, 2.22, -0.03], ["C", -0.02, 2.23, 2.16], ["C", -0.04, -2.17, -2.22], ["C", -2.24, -2.16, -0.01], ["C", -2.24, 0.03, 2.17], ["C", -0.07, 2.23, -2.24], ["C", -2.25, 2.23, -0.06], ["C", -2.25, 0.05, -2.23]], "+2": [["Si", 1.49, -1.56, 1.5], ["Si", -1.55, -1.51, -1.53], ["Si", -1.58, 1.53, 1.48], ["Si", 1.49, 1.52, -1.58], ["C", 2.16, 0.0, 2.16], ["C", 2.16, 2.18, -0.02], ["C", -0.02, 2.18, 2.16], ["C", 2.15, -2.22, -0.07], ["C", -0.07, -2.22, 2.16], ["C", 2.15, -0.05, -2.23], ["C", -2.23, -0.03, 2.16], ["C", -0.08, 2.18, -2.25], ["C", -2.25, 2.19, -0.08], ["C", -0.04, -2.22, -2.23], ["C", -2.24, -2.21, -0.02], ["C", -2.25, 0.0, -2.24]], "+1, not settled": [["Si", 1.53, -1.54, 1.53], ["Si", 1.51, 1.54, -1.57], ["Si", -1.56, 1.56, 1.52], ["Si", -1.57, -1.53, -1.56], ["C", 2.19, 0.03, 2.18], ["C", 2.18, -2.2, -0.04], ["C", 0.01, 2.2, 2.18], ["C", 2.18, 2.2, 0.0], ["C", -0.05, -2.19, 2.19], ["C", 2.18, -0.03, -2.22], ["C", -2.21, -0.01, 2.19], ["C", 0.0, -2.2, -2.21], ["C", -2.22, -2.19, 0.02], ["C", -0.06, 2.21, -2.23], ["C", -2.23, 2.21, -0.06], ["C", -2.23, 0.04, -2.22]], "0": [["Si", 1.56, -1.52, 1.56], ["Si", -1.55, 1.58, 1.53], ["Si", 1.53, 1.57, -1.56], ["Si", -1.58, -1.54, -1.59], ["C", -0.04, -2.16, 2.2], ["C", -2.2, -2.16, 0.03], ["C", 0.04, -2.17, -2.2], ["C", 2.2, -2.17, -0.04], ["C", 2.2, 0.08, 2.19], ["C", -2.2, 0.01, 2.2], ["C", 2.2, 0.0, -2.21], ["C", 0.03, 2.23, 2.19], ["C", -2.2, 0.08, -2.21], ["C", 2.21, 2.22, 0.01], ["C", -2.21, 2.24, -0.04], ["C", -0.04, 2.24, -2.22]]}}}, "notes": {"on all the methods": ["Charges from +5 to −3 were calculated, in a supercell of 72 atoms whose images lie 9.7 Å apart. There, at one mean-value k-point, away from Γ, VASP relaxed 58 defect structures with PBEsol, and then, with r²SCAN, the best at each charge that the defect held. A relaxation stops, often at its first step in the second functional, once it is predicted to gain under 4 meV more in the first or 8 meV in the second (16 after its first step), and that gain is counted. One that runs out of steps may have up to 50 meV left. The size correction (after Kumagai and Oba) uses a static permittivity of 9.9. Of the structures in PBEsol, 28 began from random distortions, at charges of +4, +3, +2, +1 and 0. Where PBEsol left other forms near the best there, the lowest few were relaxed in r²SCAN too. That stage found no clearly lower state that is counted. Its best at +5 was so far from stable in PBEsol that it was taken no further.", "Every value leaves out spin–orbit coupling, which in r²SCAN hardly changes the host's gap.", "The host was relaxed with its symmetry kept. On a coarser k-mesh that both codes took, VASP's gap with the supercell's PAW files differs from our DFT code's in HSE06 by +0.004 eV (+0.2%), and in DD-RSH-CAM by +0.025 eV (+1.0%).", "DD-RSH-CAM's share of exact exchange comes from the electronic permittivity in r²SCAN, and wasn't made self-consistent. Fitted to the screening in the random-phase approximation on r²SCAN's bands, its inverse range is 1.45 Å⁻¹.", "The search can still miss a lower structure. In 91 settled defects of a random sample, twelve further random starting structures at each charge that they held lowered the least energy at some Fermi level by over 0.1 eV in 11, in r²SCAN's first supercell. The median of those falls was 0.4 eV (17% of the gap), and the largest 1.9 eV. Counting unstable charges too, 27 of 424 states fell by over 0.1 eV. This record's values include no such further random structures.", "To scale any error here, 0.1 eV is 4.5% of this crystal's gap in HSE06. The tests and other runs of ours that the methods' notes cite mostly used earlier builds of the programs."], "on r²SCAN": ["Aligned by the mean electrostatic potential, HSE06's valence-band top lies 0.49 eV below r²SCAN's, and its conduction-band bottom 0.01 eV above r²SCAN's, whose gap is 1.72 eV with the supercell's settings. Unless it is said below, a deep level stays put while those edges move, so its depth changes by that edge's shift.", "With r²SCAN, VASP also relaxed the states that are stable or nearly so in a larger supercell, of 144 atoms whose images lie 12.7 Å apart, and corrected them likewise. That changed their energies by +0.08 eV at +4, +0.47 eV at +3, +0.34 eV at +2, +0.23 eV at +1 and −0.03 eV at 0. The results include those changes, while the structures and the relaxation that follows a capture are the first cell's. Any other charge takes the change of the nearest one that was repeated. Counting from the valence-band top, the first cell alone gave (+4/+3) at 0.21 eV; (+3/+2) at 1.42 eV; (+2/+1) at 1.74 eV; (+1/0) not settled. A still larger cell might move (+4/+3), (+3/+2), (+2/+1) and the formation energy by up to as much again, either way.", "At a charge of 0 the electron has a wide orbital made of the band's own states, so that electron's energy is counted from the conduction-band bottom, and moves with it from r²SCAN to HSE06.", "At a charge of 0, with one unpaired electron and 55% of the atoms' spin on three Si, it has 4 Si at 2.68 to 2.72 Å and 12 C at 3.09 to 3.15 Å, where C had 4 Si at 1.89 Å and 12 C at 3.08 Å, and 4 Si atoms have moved 0.8 Å away from the defect's site. At a charge of +1, with two unpaired electrons and 54% of the atoms' spin on four Si, it has 4 Si at 2.66 to 2.69 Å and 12 C at 3.08 to 3.15 Å, where C had 4 Si at 1.89 Å and 12 C at 3.08 Å, and 4 Si atoms have moved 0.8 Å away from the defect's site. At a charge of +2, with one unpaired electron and 46% of the atoms' spin on two Si, it has 4 Si at 2.62 to 2.65 Å and 12 C at 3.05 to 3.18 Å, where C had 4 Si at 1.89 Å and 12 C at 3.08 Å, and 4 Si atoms have moved 0.7 to 0.8 Å away from the defect's site. At a charge of +3, it has 4 Si at 2.62 Å and 12 C at 3.06 to 3.17 Å, where C had 4 Si at 1.89 Å and 12 C at 3.08 Å, and 4 Si atoms have moved 0.7 to 0.8 Å away from the defect's site. At a charge of +4, with one unpaired electron and 60% of the atoms' spin on four Si and one K, it has 4 Si at 2.59 Å and 10 C at 3.06 to 3.14 Å, where C had 4 Si at 1.89 Å and 10 C at 3.08 Å, and 4 Si atoms have moved 0.7 Å away from the defect's site.", "At a charge of +2 the defect can capture a hole from the valence-band top, which frees 1.30 eV. Of that relaxation, 0.07 eV is the correction for the cell's size, mostly for the ions' polarisation beyond it. The motion and its forces are only those within the cell. By the forces that set off that motion, the phonons' mean energy is 77 meV, and so the Huang–Rhys factor is 2.8. That makes the band 0.30 eV wide at half its height in the cold, and 0.32 eV at 300 K. The two states' parabolas cross 1.3 eV up, which is the classical barrier to capture without light. Any error in HSE06's gap passes into these energies. Stiff modes rule the phonons' mean energy, so the Huang–Rhys factor is a lower bound. In our tests of an earlier version of this method in GaN, emission peaks were 0.15 to 0.9 eV too low, or 4 to 26% of its gap.", "The spin isn't settled, since in the first supercell, with no unpaired electrons the charge of +1 lies only about 0.08 eV higher than with two.", "With the Fermi level at the valence-band top, the formation energy is 14.15 eV at a charge of −1. By these runs that charge is never stable, and in a larger cell the defect may not keep it.", "The supercell's shape and volume were held, and the strain around this K reaches its images, so the formation energies may be too high or too low.", "The level (+1/0) is probably shallow, since nearly all of its depth is the correction for the cell's size. The size correction reaches 3.8 eV in the first supercell, so the energy at a charge of +4 and +3 is less sure.", "The chemical potentials rest on energies at 0 K in r²SCAN, by our DFT code, of the elements, the host and any competing phases, each relaxed within its symmetry and searched for lower magnetic states in small cells. Those phases were picked from lists of known and predicted crystals by earlier calculations and learned potentials' estimates, so one may have been missed. Unmeasured cells that seem to be only the host with a little of the guest weren't counted.", "The formation energy depends only on the difference between the two chemical potentials, and other pairs may give the same.", "Only the nearest neighbours are listed, so longer bonds may be left out."], "on HSE06": ["Our DFT code then relaxed the perfect cell and seven of the defect's structures in HSE06, on the same lattice. The perfect cell's atoms hardly moved. The valence-band top is the perfect cell's highest level, moved by HSE06's step from its k-point to the true top, and the gap of 2.2 eV is HSE06's by our DFT code.", "A carrier is widely spread in the hybrid. Such an electron's level is less sure.", "At each structure's end our DFT code searched for a lower electronic state, with the net spin free. The atoms were held in that search, so it can miss a state that is lower only once they have moved. For the states that count it found none more than 0.03 eV lower.", "With r²SCAN, VASP also relaxed the states that are stable or nearly so in a larger supercell, of 144 atoms whose images lie 12.7 Å apart, and corrected them likewise. That changed their energies by +0.08 eV at +4, +0.47 eV at +3, +0.34 eV at +2, +0.23 eV at +1 and −0.03 eV at 0. HSE06 wasn't run in that cell, and its energies at those charges are given the same changes. A still larger cell might move a level by up to as much again, either way. Any other charge takes the change of the nearest one that was repeated.", "As the Fermi level rises through the gap, the defect's charge goes from +4 to +3, then +2, then +1, then 0. (+4/+3) lies 0.59 eV above the valence-band top and 1.64 eV below the conduction-band bottom. (+3/+2) lies 1.33 eV above the valence-band top and 0.90 eV below the conduction-band bottom. (+2/+1) lies 1.62 eV above the valence-band top and 0.60 eV below the conduction-band bottom. (+1/0) lies 2.08 eV above the valence-band top and 0.14 eV below the conduction-band bottom. No negative state was found to be stable in the gap.", "Counting from the valence-band top, the study from r²SCAN's energies, in the same gap, has (+4/+3) at 0.59 eV; (+3/+2) at 1.30 eV; (+2/+1) at 1.63 eV; (+1/0) at 2.15 eV.", "At a charge of 0, with one unpaired electron and 38% of the atoms' spin on three Si, it has 4 Si at 2.67 to 2.70 Å and 12 C at 3.09 to 3.15 Å, where C had 4 Si at 1.89 Å and 12 C at 3.08 Å, and 4 Si atoms have moved 0.8 Å away from the defect's site. At a charge of +1, with two unpaired electrons and 32% of the atoms' spin on three Si, it has 4 Si at 2.64 to 2.68 Å and 12 C at 3.09 to 3.14 Å, where C had 4 Si at 1.89 Å and 12 C at 3.08 Å, and 4 Si atoms have moved 0.8 Å away from the defect's site. At a charge of +2, with one unpaired electron and 31% of the atoms' spin on two Si, it has 4 Si at 2.61 to 2.64 Å and 12 C at 3.05 to 3.18 Å, where C had 4 Si at 1.89 Å and 12 C at 3.08 Å, and 4 Si atoms have moved 0.7 to 0.8 Å away from the defect's site. At a charge of +3, it has 4 Si at 2.59 to 2.62 Å and 9 C at 3.06 to 3.11 Å, where C had 4 Si at 1.89 Å and 9 C at 3.08 Å, and 4 Si atoms have moved 0.7 to 0.8 Å away from the defect's site. At a charge of +4, with one unpaired electron, it has 4 Si at 2.58 Å and 9 C at 3.07 to 3.11 Å, where C had 4 Si at 1.89 Å and 9 C at 3.08 Å, and 4 Si atoms have moved 0.7 Å away from the defect's site.", "The defect's own relaxation in HSE06 gained 0.01 eV at +4, 0.02 eV at +3, 0.02 eV at +2, 0.02 eV at +1, 0.02 eV at 0 and 0.04 eV at −1. At a charge of 0 a carrier has a wide orbital, which in so small a cell gains up to 0.18 eV too much by exchange with itself, so it may be bound that much less.", "At a charge of +2 the defect can capture a hole from the valence-band top, which frees 1.33 eV. The atoms then move, by 0.7 amu^½ Å in mass-weighted distance, and give 0.21 eV to phonons, so the emission peaks at 1.12 eV. Of that relaxation, 0.08 eV is the correction for the cell's size, mostly for the ions' polarisation beyond it. The motion and its forces are only those within the cell. By the forces that set off that motion, the phonons' mean energy is 79 meV, and so the Huang–Rhys factor is 2.6. That makes the band 0.30 eV wide at half its height in the cold, and 0.32 eV at 300 K. The two states' parabolas cross 1.5 eV up, which is the classical barrier to capture without light. Any error in HSE06's gap passes into these energies. Stiff modes rule the phonons' mean energy, so the Huang–Rhys factor is a lower bound. This hybrid's light, as it's calculated here, wasn't checked against measurement.", "Only the nearest neighbours are listed, so longer bonds may be left out."], "on DD-RSH-CAM": ["Our DFT code then relaxed the perfect cell and seven of the defect's structures in DD-RSH-CAM, on the same lattice. The perfect cell's atoms hardly moved. The valence-band top is the perfect cell's highest level, moved by DD-RSH-CAM's step from its k-point to the true top, and the gap of 2.4 eV is DD-RSH-CAM's by our DFT code. DD-RSH-CAM's share of exact exchange falls from 100% at short range to 15% at long range, which is the inverse of the crystal's electronic permittivity, and is half way between at 0.3 Å.", "At each structure's end our DFT code searched for a lower electronic state, with the net spin free. The atoms were held in that search, so it can miss a state that is lower only once they have moved. For the states that count it found none more than 0.03 eV lower.", "With r²SCAN, VASP also relaxed the states that are stable or nearly so in a larger supercell, of 144 atoms whose images lie 12.7 Å apart, and corrected them likewise. That changed their energies by +0.08 eV at +4, +0.47 eV at +3, +0.34 eV at +2, +0.23 eV at +1 and −0.03 eV at 0. DD-RSH-CAM wasn't run in that cell, and its energies at those charges are given the same changes. A still larger cell might move a level by up to as much again, either way. Any other charge takes the change of the nearest one that was repeated.", "Its levels in DD-RSH-CAM aren't settled, since at a charge of 0 a carrier has a wide orbital, which in so small a cell gains up to 0.3 eV too much by exchange with itself.", "Counting from the valence-band top, the study from r²SCAN's energies, in HSE06's gap of 2.2 eV, has (+4/+3) at 0.59 eV; (+3/+2) at 1.30 eV; (+2/+1) at 1.63 eV; (+1/0) at 2.15 eV. That puts (+4/+3) 1.64 eV, (+3/+2) 0.93 eV, (+2/+1) 0.60 eV and (+1/0) 0.07 eV below HSE06's conduction-band bottom.", "These further numbers aren't settled. By DD-RSH-CAM's own states, at +4, +3, +2, +1, 0 and −1, (+4/+3) lies 0.68 eV above the valence-band top, (+3/+2) lies 0.97 eV below the conduction-band bottom, (+2/+1) lies 0.67 eV below the conduction-band bottom and (+1/0) lies 0.23 eV below the conduction-band bottom. The energy of so spread an electron depends on the cell. At its one k-point, the perfect crystal's lowest empty level lies 0.74 eV above the conduction-band bottom, and the electron gains up to 0.31 eV by exchange with itself."]}, "run_times": ["HSE06 single point, with a search for lower states, in our DFT code (72 atoms): 85 s on 8 vCPUs (AMD EPYC).", "HSE06 relaxation, with a search for lower states, in our DFT code (72 atoms): 34 s on 8 vCPUs (AMD EPYC).", "HSE06 band edges of the host in our DFT code (2 atoms): 5 s on 16 vCPUs (AMD EPYC).", "HSE06 relaxation, with a search for lower states, in our DFT code, 7 runs (72 atoms): 13 to 36 s each on one H200.", "DD-RSH-CAM single point, with a search for lower states, in our DFT code (72 atoms): 107 s on 8 vCPUs (AMD EPYC).", "DD-RSH-CAM relaxation, with a search for lower states, in our DFT code (72 atoms): 48 s on 8 vCPUs (AMD EPYC).", "DD-RSH-CAM band edges of the host in our DFT code (2 atoms): 7 s on 16 vCPUs (AMD EPYC).", "DD-RSH-CAM relaxation, with a search for lower states, in our DFT code, 7 runs (72 atoms): 17 to 45 s each on one H200.", "HSE06 single point, with a search for lower states, in our DFT code (72 atoms): 10 s on one H200.", "HSE06 single point of a reference in our DFT code, 2 runs (1 to 4 atoms): 16 to 37 s each on 8 vCPUs (AMD EPYC, Intel Xeon).", "r²SCAN single point, with a search for lower states, in our DFT code, 6 runs (72 atoms): 36 to 223 s each on 8 vCPUs (AMD EPYC, Intel Xeon).", "r²SCAN single point of a reference in our DFT code, 2 runs (1 to 4 atoms): 4 to 6 s each on 8 vCPUs (AMD EPYC, Intel Xeon).", "G₀W₀ of the host in our DFT code (2 atoms): 5 s on 16 vCPUs (AMD EPYC).", "G₀W₀ of a doped supercell in our DFT code (72 atoms): 68 s on 16 vCPUs (AMD EPYC)."]}